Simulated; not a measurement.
{"material": "amorphous SiO₂/largely crystalline HfO₂ with an oxide layer of 75% V and 25% Sr", "family": "dipole layers between amorphous silica and largely crystalline hafnia", "design": {"dopant": "V", "codopant": "Sr", "share": 25}, "added_cations_1e14_per_cm2": {"Sr": 1.81, "V": 5.44}, "method": "Learned potentials made this structure. NEP89 quenched the two films, and PET-MAD relaxed them, and then, with every mass set to 25 u, melted the middle of the stack at 5000 K, held it at 3200 K for 4.5 ps, cooled it to 1400 K in 9 ps and then to 100 K, and relaxed it. r²SCAN at 500 eV (PAW, Γ point, dipole correction) then relaxed it for up to 12 steps, towards 0.12 eV/Å. Atoms tagged 0 stayed where the potentials put them, and those tagged 2 moved as one body. The undoped stacks' and crystalline oxides' values were calculated beforehand in the DFT code, with the same PAW files. A threshold shift is the vacuum step of a blank, which is the same stack with a layer of HfO₂, less this stack's.", "check_against_measurements": "This method missed its check: for six elements, differences between mean shifts were 0.32 V off, where 0.25 was allowed and predicting no change gives 0.44. That supports a large change's direction, and not its size. The other quantities are unchecked. Measured with Sr alone, in other stacks: the most negative of five caps of unknown dose (Kirsch et al., Applied Physics Letters, 2008), whose shifts were 0.25 to 0.6 V in size (Sivasubramani et al., VLSI Symposium 2007). No measured shift was compared for V.", "limits": "There is no silicon channel, gate metal or fixed charge, and the layer was put at the interface by hand. The potentials have no explicit long-range electrostatics. PET-MAD's energies favour large dipoles more than r²SCAN's do, so it probably exaggerates differences between layers. The slab's free faces can set its gap. The melt's height is fixed by an assumed volume for each oxide, which the added thickness mostly repeats.", "note": "This is one small glass. Its step scatters from glass to glass by 0.6 to 1.2 V, depending on the layer, so only the mean of many is a prediction. A state's shares are as the DFT code divides it among the atoms, and another division would give other shares.", "zero_of_the_shifts": "The blank only adds HfO₂ to HfO₂, which should shift nothing, yet its vacuum step lies 0.26 ± 0.05 V from that of the stack with no layer, for an unknown cause. So the zero of these shifts is unsure by about that much, and those from the blank were mostly more negative than the measured ones.", "threshold_shift_of_all_cells_V": {"mean": -0.378, "standard_error": 0.071, "cells": 126, "mean_from_the_stack_with_no_layer": -0.111}, "r2SCAN": {"vacuum_step_hafnia_less_silica_eV": -0.679, "slab_gap_eV": 2.02, "highest_filled_state_shares": {"O": 0.93, "Si": 0.04, "Hf": 0.01, "Sr": 0.02, "V": 0.0}, "lowest_empty_state_shares": {"O": 0.28, "Si": 0.0, "Hf": 0.02, "Sr": 0.0, "V": 0.7}, "threshold_shift_V": -0.286, "largest_force_left_eV_per_angstrom": 0.066, "dopants": {"Sr": {"effective_coordination_number": 3.64, "oxygen_bond_angstrom": 2.434, "share_of_its_oxygens_on_Si": 0.62, "share_of_its_oxygens_on_Hf": 0.38}, "V": {"effective_coordination_number": 3.76, "oxygen_bond_angstrom": 1.708, "share_of_its_oxygens_on_Si": 0.05, "share_of_its_oxygens_on_Hf": 0.62}}, "Si_O_Si_bridges": 43, "oxygens_on_one_Si": 10, "O_O_bonds": 0}, "HSE06_on_that_structure": {"vacuum_step_hafnia_less_silica_eV": -0.728, "slab_gap_eV": 3.154}, "structure_from_the_learned_potentials": {"cell_angstrom": [10.5, 10.5, 30.0], "elements": "O Si Si Si O O O Si O O O O O O O Si O O Si Si O O Si O O Si O O Si O Si O Si O Si O O O Si O O O O O Si Si O O O Si O O O O Si O O Si O O O O O Si O Si O Si Si Si O O O O Hf O O O Hf Hf O Hf O Hf Hf O O Hf O O O O Hf O O O O Hf Hf O O O Hf O O Hf O O O O Hf O Hf Hf O O Hf Hf Hf O O O O O O O O O Hf O O Hf Hf Hf Hf O O O O Hf O O O O O O O O O O O Sr O O O O O V V V O O Sr O O V V V O", "tags": "0001010110010101001110110111000101111000000100001001010101111010110001011212121111122222121211121222222211212221121212112122121111212212112221111111111111111111111111111", "positions_angstrom": [[7.743, 0.365, 5.683], [9.655, 6.299, 8.302], [7.18, 1.645, 6.558], [8.555, 6.904, 11.237], [1.966, 5.513, 5.885], [2.823, 4.088, 9.895], [10.245, 7.582, 7.516], [2.322, 8.399, 10.151], [0.874, 1.485, 11.491], [6.762, 8.245, 5.488], [7.498, 1.3, 8.136], [9.401, 2.192, 9.933], [8.402, 5.485, 7.651], [4.944, 10.48, 12.68], [0.429, 5.288, 8.223], [8.433, 2.3, 11.285], [3.124, 0.401, 6.909], [3.268, 7.054, 7.647], [0.151, 9.772, 17.184], [2.906, 5.451, 10.863], [7.128, 6.166, 11.429], [9.973, 4.476, 5.931], [5.53, 6.488, 11.247], [5.347, 7.852, 12.065], [5.882, 6.712, 7.476], [0.733, 6.983, 12.22], [8.534, 8.489, 11.796], [7.2, 9.974, 10.198], [1.796, 0.036, 7.779], [5.55, 1.588, 6.358], [4.544, 6.226, 8.234], [0.964, 8.095, 11.024], [3.195, 3.532, 8.326], [9.09, 6.813, 9.717], [0.242, 2.284, 12.821], [0.764, 7.734, 13.64], [1.753, 5.706, 11.978], [1.057, 1.199, 8.674], [6.973, 10.341, 8.685], [4.412, 6.795, 5.349], [4.245, 4.676, 7.851], [9.366, 8.758, 5.497], [4.045, 2.17, 8.434], [4.362, 5.359, 11.658], [7.913, 9.271, 6.077], [8.308, 4.665, 6.254], [7.144, 5.593, 5.45], [2.264, 9.379, 8.825], [1.368, 3.383, 13.349], [2.872, 6.86, 6.069], [5.365, 10.351, 8.327], [5.204, 6.555, 9.675], [7.734, 9.245, 7.726], [3.394, 9.204, 11.021], [6.051, 6.814, 5.864], [9.428, 3.092, 12.318], [7.751, 3.126, 6.228], [8.584, 9.942, 11.055], [9.915, 10.157, 10.126], [8.485, 6.942, 19.76], [8.49, 0.741, 12.003], [1.903, 3.441, 7.314], [9.734, 6.311, 12.163], [0.908, 4.65, 6.791], [2.766, 6.806, 9.958], [4.286, 9.078, 12.404], [0.64, 10.018, 6.808], [0.274, 8.526, 6.317], [4.538, 0.976, 7.476], [0.127, 1.147, 10.031], [1.712, 7.989, 5.679], [6.977, 2.756, 10.981], [6.339, 4.022, 16.135], [2.209, 5.747, 22.83], [10.289, 2.22, 20.503], [10.182, 2.252, 22.623], [3.604, 0.922, 17.878], [2.21, 9.248, 22.833], [5.188, 2.222, 20.535], [2.171, 4.289, 19.197], [3.865, 3.711, 20.085], [9.979, 5.778, 20.503], [0.725, 7.373, 20.974], [3.676, 9.246, 24.23], [6.34, 0.503, 23.128], [7.455, 2.254, 22.831], [4.927, 5.752, 22.646], [6.34, 7.501, 23.129], [5.882, 3.157, 13.608], [4.97, 0.5, 24.603], [0.89, 4.115, 20.968], [7.786, 4.003, 24.647], [7.679, 0.444, 18.301], [8.5, 2.142, 17.261], [5.792, 7.457, 20.946], [7.452, 9.253, 22.833], [5.05, 7.133, 18.34], [3.675, 2.246, 24.23], [8.932, 2.251, 24.211], [10.224, 7.502, 24.578], [7.784, 0.504, 24.646], [10.181, 5.751, 22.623], [3.674, 5.746, 24.228], [4.927, 9.252, 22.647], [8.907, 1.073, 19.724], [1.833, 7.587, 19.352], [2.527, 7.496, 24.646], [6.226, 0.48, 21.039], [2.528, 3.996, 24.646], [4.971, 7.498, 24.603], [1.096, 0.497, 23.111], [6.4, 2.162, 18.872], [2.195, 0.435, 19.333], [1.095, 3.996, 23.108], [3.793, 0.755, 20.492], [2.527, 0.496, 24.651], [7.635, 3.753, 18.55], [8.932, 5.75, 24.211], [2.309, 7.923, 15.113], [3.113, 6.123, 19.983], [10.226, 3.998, 24.579], [1.647, 5.826, 14.979], [10.223, 0.501, 24.579], [4.971, 4.0, 24.604], [6.05, 10.499, 16.938], [4.928, 2.253, 22.647], [3.679, 4.157, 14.71], [3.521, 9.541, 15.957], [5.077, 9.377, 20.534], [6.697, 9.172, 19.165], [2.21, 2.245, 22.832], [5.033, 5.6, 20.436], [1.095, 7.498, 23.108], [8.931, 9.251, 24.211], [10.112, 2.175, 15.98], [7.454, 5.752, 22.831], [6.544, 5.409, 18.994], [8.65, 4.922, 17.19], [7.785, 7.501, 24.645], [6.34, 4.002, 23.129], [10.18, 9.251, 22.623], [2.426, 7.379, 17.329], [1.002, 0.642, 20.954], [3.225, 9.004, 19.733], [6.188, 3.976, 21.063], [10.433, 1.392, 14.156], [0.73, 5.78, 18.908], [7.606, 7.48, 17.304], [3.294, 8.474, 13.535], [1.189, 3.428, 16.102], [9.021, 9.846, 17.207], [9.061, 8.25, 14.672], [4.168, 6.749, 15.625], [8.989, 3.602, 14.916], [0.882, 9.355, 18.601], [0.581, 8.794, 15.972], [4.568, 1.703, 15.411], [7.984, 4.741, 15.632], [3.902, 6.456, 17.229], [1.948, 4.223, 14.791], [7.96, 6.135, 14.773], [3.375, 4.83, 17.563], [4.902, 2.002, 11.567], [0.683, 0.782, 16.96], [9.021, 3.928, 19.946], [5.165, 3.264, 15.03], [4.434, 0.31, 16.54], [7.068, 7.361, 18.783], [1.34, 2.399, 19.08]]}, "structure_after_r2SCAN": {"cell_angstrom": [10.5, 10.5, 30.0], "elements": "O Si Si Si O O O Si O O O O O O O Si O O Si Si O O Si O O Si O O Si O Si O Si O Si O O O Si O O O O O Si Si O O O Si O O O O Si O O Si O O O O O Si O Si O Si Si Si O O O O Hf O O O Hf Hf O Hf O Hf Hf O O Hf O O O O Hf O O O O Hf Hf O O O Hf O O Hf O O O O Hf O Hf Hf O O Hf Hf Hf O O O O O O O O O Hf O O Hf Hf Hf Hf O O O O Hf O O O O O O O O O O O Sr O O O O O V V V O O Sr O O V V V O", "tags": "0001010110010101001110110111000101111000000100001001010101111010110001011212121111122222121211121222222211212221121212112122121111212212112221111111111111111111111111111", "positions_angstrom": [[7.743, 0.365, 5.683], [9.655, 6.299, 8.302], [7.18, 1.645, 6.558], [8.571, 6.875, 11.239], [1.966, 5.513, 5.885], [2.82, 4.08, 9.876], [10.245, 7.582, 7.516], [2.346, 8.395, 10.167], [0.93, 1.368, 11.465], [6.762, 8.245, 5.488], [7.498, 1.3, 8.136], [9.448, 2.181, 9.954], [8.402, 5.485, 7.651], [5.012, 10.386, 12.714], [0.429, 5.288, 8.223], [8.505, 2.284, 11.32], [3.124, 0.401, 6.909], [3.268, 7.054, 7.647], [0.442, 9.488, 17.219], [2.929, 5.427, 10.852], [7.164, 6.095, 11.419], [9.973, 4.476, 5.931], [5.568, 6.418, 11.234], [5.41, 7.81, 11.994], [5.882, 6.712, 7.476], [0.773, 6.913, 12.239], [8.509, 8.456, 11.744], [7.176, 10.006, 10.207], [1.796, 0.036, 7.779], [5.55, 1.588, 6.358], [4.544, 6.226, 8.234], [1.019, 8.076, 11.087], [3.195, 3.532, 8.326], [9.118, 6.799, 9.722], [0.338, 2.122, 12.829], [0.874, 7.53, 13.711], [1.749, 5.62, 11.938], [1.057, 1.199, 8.674], [6.973, 10.341, 8.685], [4.412, 6.795, 5.349], [4.245, 4.676, 7.851], [9.366, 8.758, 5.497], [4.045, 2.17, 8.434], [4.378, 5.328, 11.66], [7.913, 9.271, 6.077], [8.308, 4.665, 6.254], [7.144, 5.593, 5.45], [2.264, 9.379, 8.825], [1.498, 3.197, 13.352], [2.872, 6.86, 6.069], [5.365, 10.351, 8.327], [5.236, 6.485, 9.666], [7.734, 9.245, 7.726], [3.441, 9.203, 11.012], [6.051, 6.814, 5.864], [9.546, 2.993, 12.368], [7.751, 3.126, 6.228], [8.576, 9.917, 11.051], [9.89, 10.128, 10.093], [8.791, 6.569, 19.755], [8.509, 0.714, 11.999], [1.903, 3.441, 7.314], [9.751, 6.299, 12.17], [0.908, 4.65, 6.791], [2.808, 6.805, 9.97], [4.346, 9.004, 12.386], [0.64, 10.018, 6.808], [0.274, 8.526, 6.317], [4.538, 0.976, 7.476], [0.139, 1.102, 10.027], [1.712, 7.989, 5.679], [7.07, 2.792, 11.006], [6.52, 3.688, 16.087], [2.556, 5.386, 22.801], [10.646, 1.894, 20.486], [10.529, 1.891, 22.594], [3.888, 0.674, 17.836], [2.557, 8.886, 22.804], [5.49, 1.864, 20.522], [2.511, 3.957, 19.14], [4.19, 3.37, 20.063], [10.332, 5.44, 20.484], [1.075, 7.023, 20.944], [4.023, 8.885, 24.201], [6.687, 0.142, 23.099], [7.802, 1.893, 22.802], [5.275, 5.391, 22.617], [6.687, 7.14, 23.1], [6.024, 2.9, 13.538], [5.318, 0.139, 24.574], [1.245, 3.777, 20.934], [8.133, 3.642, 24.618], [7.953, 0.123, 18.363], [8.754, 1.828, 17.285], [6.11, 7.094, 20.893], [7.8, 8.892, 22.804], [5.408, 6.83, 18.169], [4.023, 1.885, 24.201], [9.28, 1.89, 24.182], [10.572, 7.141, 24.549], [8.131, 0.143, 24.617], [10.528, 5.39, 22.594], [4.022, 5.385, 24.199], [5.274, 8.891, 22.618], [9.229, 0.772, 19.72], [2.172, 7.253, 19.314], [2.875, 7.135, 24.618], [6.564, 0.123, 20.991], [2.875, 3.635, 24.617], [5.318, 7.137, 24.575], [1.443, 0.136, 23.082], [6.689, 1.816, 18.864], [2.524, 0.1, 19.307], [1.443, 3.635, 23.08], [4.12, 0.386, 20.467], [2.874, 0.135, 24.622], [7.932, 3.415, 18.62], [9.28, 5.389, 24.182], [2.522, 7.652, 15.093], [3.465, 5.794, 19.924], [10.573, 3.637, 24.55], [1.848, 5.58, 14.973], [10.57, 0.14, 24.55], [5.318, 3.639, 24.576], [6.309, 10.158, 16.974], [5.276, 1.892, 22.618], [3.82, 3.781, 14.746], [3.791, 9.223, 15.963], [5.405, 9.019, 20.51], [7.03, 8.805, 19.156], [2.557, 1.884, 22.804], [5.352, 5.229, 20.44], [1.442, 7.136, 23.08], [9.278, 8.89, 24.182], [10.331, 1.855, 15.984], [7.802, 5.391, 22.803], [6.826, 5.087, 18.98], [8.851, 4.578, 17.213], [8.133, 7.14, 24.616], [6.687, 3.641, 23.1], [10.528, 8.89, 22.594], [2.736, 7.07, 17.297], [1.348, 0.31, 20.924], [3.573, 8.66, 19.665], [6.544, 3.602, 21.017], [10.586, 1.154, 14.117], [1.064, 5.441, 18.872], [7.995, 7.152, 17.294], [3.38, 8.322, 13.487], [1.342, 3.182, 16.125], [9.309, 9.554, 17.232], [9.213, 7.897, 14.971], [4.401, 6.455, 15.508], [9.219, 3.292, 14.936], [1.188, 9.049, 18.616], [0.853, 8.472, 16.043], [4.888, 1.338, 15.345], [8.175, 4.385, 15.655], [4.208, 6.153, 17.131], [2.106, 3.965, 14.807], [8.134, 5.779, 14.801], [3.686, 4.521, 17.509], [5.046, 1.818, 11.468], [0.966, 0.486, 16.934], [9.364, 3.598, 19.952], [5.359, 2.942, 14.985], [4.716, -0.002, 16.525], [7.395, 7.007, 18.761], [1.664, 2.065, 19.047]]}, "run_times": ["melt and quench of 2 cells with the learned potential PET-MAD, 64 runs (169 atoms): 2,301 to 7,429 s each on 4 vCPUs (AMD EPYC, Intel Xeon).", "r²SCAN relaxation, 128 runs (169 atoms): 111 to 795 s each on 16 vCPUs (AMD EPYC, Intel Xeon).", "HSE06 single point, 4 runs (169 atoms): 723 to 1,147 s each on 16 vCPUs (AMD EPYC, Intel Xeon)."]}